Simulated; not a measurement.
{"formula": "PrFe4P12", "space_group": "Im-3", "property": "Mössbauer parameters", "of": {"nucleus": "57Fe"}, "method": {"name": "r²SCAN", "program": "our DFT code", "known_error": "In our tests its isomer shifts missed 37 measured ones by 0.07 mm/s on average, and its splittings were typically a quarter off, but far more in FeSi, FeP and FeSe and where d orbitals are nearly degenerate."}, "notes": ["The parameters are for atoms at rest. Velocities are for the γ ray of 14.41 keV. The splitting has the sign of eQVzz, for the excited level's tabulated quadrupole moment Q of +160 mb (Stone, IAEA, INDC(NDS)-0833, 2021).", "The remaining notes are on the crystal's structure and ground state.", "Pr is calculated as trivalent, with its 4f electrons held in the core, so their moment and levels are left out. Its PAW file is pslibrary's, regenerated with an added f projector that was set by agreement with VASP.", "r²SCAN puts the magnetic metals Cr, Fe and Co too low in energy beside many of their compounds, so one that has been made can seem unstable, most of all where that element is among its competing phases."], "values": {"sites": {"Fe": {"isomer_shift_mm_per_s": 0.03, "quadrupole_splitting_mm_per_s": 0.45, "Vzz_1e21_V_per_m2": 2.68, "asymmetry": 0, "Vzz_axis": "along ⟨111⟩"}}}, "structure": {"cell": {"a": 7.798}, "sites": [["Pr", "2a", 0, 0, 0], ["Fe", "8c", 0.25, 0.25, 0.25], ["P", "24g", 0, 0.1511, 0.3536]], "relaxed_in": "r²SCAN", "starting_structure": "a measured one from the Crystallography Open Database"}, "ground_state": {"method": "r²SCAN", "program": "our DFT code", "energy_above_hull_meV_per_atom": 16, "magnetic_order_without_4f_moments": "none"}, "notes_on_the_results": {"notes": ["By Löwdin's projections, Fe's d orbitals hold 7.11 electrons, and dxy + dx²−y² − (dxz + dyz)/2 − dz² is −0.05, with z along the axis of Vzz. These counts move charge from anions to cations, so they compare only between sites with like neighbours, and to about 0.03 electron. A positive imbalance makes Vzz more positive, but uneven p orbitals, which aren't counted, often outweigh it.", "The isomer shift is against α-iron, at room temperature, from the density at the nucleus by a straight line that is fitted to the measured shifts of 37 sites. Any hyperfine field from the 4f moments of Pr is left out."]}, "run_times": {"this_property": ["Our DFT code, r²SCAN single point with electric field gradients (17 atoms, 864 k-points): 8 s on 16 vCPUs (AMD EPYC).", "Our DFT code, r²SCAN single point with electric field gradients (17 atoms, 8×8×8 k-mesh): 19 s on 4 vCPUs (AMD EPYC).", "Our DFT code, r²SCAN single point (17 atoms, 8×8×8 k-mesh): 24 s on 4 vCPUs (AMD EPYC).", "Together these used 5.0 vCPU-minutes."]}}